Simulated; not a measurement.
{"material": "amorphous Nb₁O₁.₅₂N₀.₆₅ on 4H-SiC", "family": "amorphous insulators on GaN and silicon carbide", "design": {"channel": "4H-SiC", "host": "Nb", "guest": null, "share": 0.1, "nitrogen": 0.3}, "what": "one cell of amorphous Nb₁O₁.₅₂N₀.₆₅", "formula": "Nb32N20O50", "method": "Quenched from the melt with the learned potential PET-MAD, which also gave the vibrations, and relaxed with its cell in r²SCAN (our DFT code). The gap with vibrations is from one snapshot, so its difference from the gap at rest is noisy. A gap is at Γ. It passes over one filled level for every 20 anions, and up to as many empty ones that are spread over fewer than ten atoms. Our DFT code is version 0.2.0, and VASP is version 6.6.1, in our patched build r10. PET-MAD gives forces in two ways, as the gradient of its energy and by a quicker direct prediction, which needn't agree with it. This cell was quenched with the gradient, and the glasses in the method's own check against measurements with the direct forces. The optical permittivity is from r²SCAN in VASP.", "check_against_measurements": {"summary": "Barriers for holes were compared with 18 photoemission values from three groups, mostly of simple oxides on GaN. A change of insulator within one group's values was 0.63 eV off, against 1.03 eV for predicting no change, but among the metal oxides alone it was hardly better than predicting no change. Barriers for electrons failed the same check (1.6 eV off, no better than no change), and oxynitrides, the interface's own dipole and the other properties are unchecked.", "properties": {"barrier for holes": {"bar": "missed, with an error in a change of 0.63 eV, where 0.5 was allowed and predicting no change gives 1.03", "least_change_taken_as_resolved": "0.65 eV"}}, "failed": {"barrier for electrons": "an error in a change of 1.63 eV, against a bar of 0.50 and 1.60 for predicting no change"}}, "known_limit": "Against 12 measured cases on GaN and SiC, ten of this method's conduction edges were within about 0.8 eV, as often high as low. MgO's was about 3 eV too low, and that of an oxide of Al and Ti 1.5 eV too high. So a change in the barrier for electrons between insulators was no better than predicting none.", "caveats": ["By our own rule, a cell is partly crystallised if its cations' strongest Bragg peak is over half a perfect crystal's. Glassy ones have 0.15 to 0.4 of it, and some lie between.", "The hybrid's gaps of these glasses can miss those of real films by about 2 eV either way. Silica's is 9.9 eV against a measured 8.9 (Afanas'ev and Stesmans, 2000), and MgO's barriers on GaN are 2.3 eV for holes and 0.1 for electrons, against a measured 1.2 and 2.8 (Supardan and colleagues, 2019)."], "quench_ps": 13.8, "partly_crystallised": false, "density_g_cm3": 4.052, "optical_permittivity_zz": 5.143, "gap_ev": {"r2scan": 2.636, "hse06": 3.47, "dielectric_dependent_pbe0": 3.784, "dielectric_dependent_pbe0_with_vibrations": 3.711}, "cations": {"Nb": {"anions_around": 5.062, "median_bond_angstrom": 1.956}}, "largest_force_left_ev_angstrom": 0.127, "structure_from_learned_potential": {"lattice_angstrom": [[11.921, 0.0, 0.0], [0.0, 11.921, 0.0], [0.0, 0.0, 11.921]], "sites_fractional": [["Nb", 0.6981, 0.0625, 0.9629], ["O", 0.2845, 0.0706, 0.4918], ["Nb", 0.2003, 0.7201, 0.6169], ["O", 0.0737, 0.5456, 0.8791], ["Nb", 0.6948, 0.7733, 0.05], ["O", 0.8347, 0.154, 0.0254], ["N", 0.8598, 0.249, 0.5966], ["Nb", 0.9969, 0.8392, 0.1278], ["O", 0.3397, 0.1727, 0.9071], ["O", 0.4497, 0.0523, 0.7178], ["N", 0.6449, 0.0992, 0.1376], ["Nb", 0.4724, 0.148, 0.8394], ["N", 0.0001, 0.9994, 0.1315], ["N", 0.1682, 0.433, 0.0971], ["O", 0.8918, 0.4449, 0.9824], ["Nb", 0.805, 0.3925, 0.6249], ["Nb", 0.091, 0.4569, 0.6013], ["Nb", 0.7648, 0.4711, 0.0716], ["Nb", 0.0039, 0.1872, 0.5994], ["Nb", 0.266, 0.9422, 0.2181], ["N", 0.8428, 0.8473, 0.7317], ["O", 0.9775, 0.9605, 0.8776], ["O", 0.4048, 0.5881, 0.3416], ["O", 0.6721, 0.5601, 0.3253], ["O", 0.5894, 0.9738, 0.3621], ["O", 0.5084, 0.4939, 0.8364], ["N", 0.2043, 0.0865, 0.2764], ["O", 0.5662, 0.1598, 0.5383], ["O", 0.8822, 0.1257, 0.2621], ["Nb", 0.6108, 0.3806, 0.8173], ["N", 0.107, 0.1542, 0.9755], ["O", 0.3602, 0.2709, 0.5134], ["Nb", 0.7574, 0.1979, 0.2085], ["Nb", 0.5971, 0.9003, 0.5123], ["O", 0.756, 0.0796, 0.8038], ["O", 0.8432, 0.809, 0.1248], ["O", 0.4705, 0.4535, 0.1498], ["Nb", 0.7303, 0.633, 0.458], ["Nb", 0.1776, 0.1955, 0.8421], ["N", 0.3089, 0.8359, 0.3284], ["Nb", 0.3107, 0.1865, 0.373], ["O", 0.4051, 0.98, 0.1503], ["N", 0.6415, 0.4407, 0.9842], ["Nb", 0.9227, 0.5161, 0.8384], ["O", 0.0226, 0.7696, 0.9851], ["O", 0.0602, 0.4994, 0.4588], ["N", 0.3354, 0.5554, 0.9635], ["O", 0.7556, 0.6257, 0.0936], ["Nb", 0.5079, 0.2883, 0.5632], ["Nb", 0.3244, 0.0045, 0.6257], ["O", 0.6064, 0.2384, 0.8941], ["O", 0.0255, 0.7707, 0.27], ["N", 0.9502, 0.4695, 0.6773], ["O", 0.2527, 0.8695, 0.6556], ["O", 0.2169, 0.3519, 0.8488], ["Nb", 0.4237, 0.4392, 0.3007], ["O", 0.7253, 0.6224, 0.6271], ["O", 0.9948, 0.5267, 0.2539], ["N", 0.1366, 0.7163, 0.4763], ["Nb", 0.4914, 0.5362, 0.0059], ["Nb", 0.9751, 0.0724, 0.9927], ["N", 0.0419, 0.1406, 0.4446], ["N", 0.741, 0.92, 0.978], ["O", 0.4485, 0.9184, 0.5451], ["O", 0.0417, 0.2106, 0.7601], ["O", 0.124, 0.3071, 0.5845], ["O", 0.6656, 0.7303, 0.8903], ["O", 0.436, 0.1451, 0.3082], ["Nb", 0.5515, 0.9937, 0.2135], ["O", 0.7299, 0.9898, 0.5576], ["Nb", 0.0229, 0.6401, 0.3584], ["Nb", 0.7206, 0.7377, 0.7429], ["O", 0.176, 0.8633, 0.1255], ["Nb", 0.6917, 0.3976, 0.3543], ["N", 0.7587, 0.3646, 0.1982], ["Nb", 0.2044, 0.4769, 0.9476], ["O", 0.481, 0.2838, 0.7333], ["O", 0.5414, 0.0368, 0.93], ["O", 0.0598, 0.2931, 0.2622], ["Nb", 0.8178, 0.9988, 0.6847], ["O", 0.8799, 0.6737, 0.4254], ["O", 0.5425, 0.6713, 0.0495], ["Nb", 0.139, 0.4337, 0.2447], ["O", 0.1938, 0.5612, 0.6622], ["O", 0.1883, 0.5928, 0.2998], ["O", 0.6214, 0.8331, 0.6738], ["N", 0.7798, 0.4498, 0.4754], ["O", 0.6387, 0.3799, 0.6459], ["N", 0.6365, 0.7584, 0.4544], ["N", 0.2862, 0.3542, 0.3084], ["Nb", 0.2895, 0.6952, 0.3885], ["O", 0.0818, 0.7576, 0.7361], ["N", 0.872, 0.6614, 0.8345], ["Nb", 0.9732, 0.798, 0.8348], ["O", 0.7724, 0.4267, 0.7937], ["O", 0.963, 0.0343, 0.6395], ["N", 0.5346, 0.3825, 0.4069], ["O", 0.2292, 0.0907, 0.7253], ["O", 0.3413, 0.6951, 0.5416], ["O", 0.6081, 0.8566, 0.1568], ["Nb", 0.0435, 0.1397, 0.2946], ["O", 0.698, 0.228, 0.3481]]}, "structure_after_r2scan": {"lattice_angstrom": [[12.078, 0.129, -0.124], [0.129, 11.972, -0.311], [-0.124, -0.311, 11.497]], "sites_fractional": [["Nb", 0.6818, 0.0672, 0.9488], ["O", 0.2894, 0.0829, 0.4943], ["Nb", 0.2043, 0.7164, 0.6274], ["O", 0.0605, 0.5408, 0.9141], ["Nb", 0.6752, 0.7859, 0.0442], ["O", 0.8244, 0.1468, 0.0056], ["N", 0.8487, 0.2533, 0.5894], ["Nb", 0.9913, 0.8268, 0.1328], ["O", 0.3277, 0.2252, 0.9063], ["O", 0.4392, 0.0805, 0.7147], ["N", 0.6526, 0.1058, 0.1399], ["Nb", 0.4583, 0.1806, 0.8425], ["N", 0.9986, 0.992, 0.1661], ["N", 0.1722, 0.3958, 0.0872], ["O", 0.8647, 0.483, 0.0212], ["Nb", 0.8091, 0.398, 0.6336], ["Nb", 0.093, 0.4416, 0.6338], ["Nb", 0.7345, 0.5002, 0.105], ["Nb", 0.9859, 0.1773, 0.5879], ["Nb", 0.276, 0.9185, 0.2175], ["N", 0.853, 0.8496, 0.7351], ["O", 0.9721, 0.9526, 0.918], ["O", 0.4236, 0.5787, 0.3633], ["O", 0.698, 0.5334, 0.3023], ["O", 0.5672, 0.98, 0.3588], ["O", 0.5018, 0.5148, 0.8269], ["N", 0.2131, 0.0575, 0.2834], ["O", 0.5773, 0.1594, 0.5421], ["O", 0.9476, 0.1985, 0.1806], ["Nb", 0.6074, 0.3998, 0.8207], ["N", 0.1058, 0.1453, 0.9823], ["O", 0.3696, 0.2738, 0.5003], ["Nb", 0.782, 0.201, 0.179], ["Nb", 0.6003, 0.8941, 0.4965], ["O", 0.7233, 0.079, 0.7828], ["O", 0.8413, 0.8177, 0.1034], ["O", 0.48, 0.4774, 0.1428], ["Nb", 0.7423, 0.6262, 0.4428], ["Nb", 0.164, 0.1904, 0.8386], ["N", 0.319, 0.8144, 0.333], ["Nb", 0.3036, 0.1942, 0.3606], ["O", 0.4029, 0.966, 0.1383], ["N", 0.6336, 0.4714, 0.9867], ["Nb", 0.9098, 0.5244, 0.8668], ["O", 0.0278, 0.7511, 0.9905], ["O", 0.0552, 0.5034, 0.4956], ["N", 0.3202, 0.5489, 0.9656], ["O", 0.7238, 0.6577, 0.1258], ["Nb", 0.5156, 0.2886, 0.5608], ["Nb", 0.3297, 0.0013, 0.6178], ["O", 0.5968, 0.2625, 0.8981], ["O", 0.0186, 0.7289, 0.2556], ["N", 0.9525, 0.4607, 0.7061], ["O", 0.2478, 0.8737, 0.6427], ["O", 0.1787, 0.3581, 0.8092], ["Nb", 0.4527, 0.4394, 0.2948], ["O", 0.7289, 0.6323, 0.6196], ["O", 0.0143, 0.4821, 0.2731], ["N", 0.1416, 0.7058, 0.4787], ["Nb", 0.476, 0.5609, 0.9958], ["Nb", 0.9768, 0.0783, 0.0239], ["N", 0.0075, 0.107, 0.4324], ["N", 0.7146, 0.9238, 0.9627], ["O", 0.4537, 0.9145, 0.5532], ["O", 0.0305, 0.1991, 0.7571], ["O", 0.1051, 0.2911, 0.5741], ["O", 0.6541, 0.7224, 0.8778], ["O", 0.4261, 0.1466, 0.2838], ["Nb", 0.5387, 0.0195, 0.209], ["O", 0.736, 0.9777, 0.5167], ["Nb", 0.0354, 0.6152, 0.3667], ["Nb", 0.7307, 0.7431, 0.7428], ["O", 0.1701, 0.8515, 0.1297], ["Nb", 0.7137, 0.3714, 0.3595], ["N", 0.7329, 0.3503, 0.1812], ["Nb", 0.1957, 0.4617, 0.9431], ["O", 0.4767, 0.3056, 0.7302], ["O", 0.5207, 0.0699, 0.9381], ["O", 0.1424, 0.2603, 0.3066], ["Nb", 0.7932, 0.9851, 0.67], ["O", 0.8879, 0.6645, 0.4207], ["O", 0.5158, 0.7027, 0.0351], ["Nb", 0.1627, 0.4093, 0.2446], ["O", 0.1916, 0.5611, 0.6791], ["O", 0.1989, 0.5702, 0.304], ["O", 0.6499, 0.8611, 0.6676], ["N", 0.7893, 0.457, 0.4823], ["O", 0.6427, 0.3833, 0.6471], ["N", 0.6424, 0.7508, 0.4375], ["N", 0.3201, 0.3621, 0.2967], ["Nb", 0.2978, 0.6801, 0.3964], ["O", 0.0894, 0.7643, 0.7471], ["N", 0.8688, 0.6699, 0.8392], ["Nb", 0.9756, 0.8002, 0.843], ["O", 0.7696, 0.438, 0.8077], ["O", 0.9329, 0.0368, 0.6444], ["N", 0.5615, 0.3649, 0.4015], ["O", 0.2268, 0.0808, 0.7399], ["O", 0.3444, 0.6868, 0.5574], ["O", 0.6056, 0.8775, 0.1554], ["Nb", 0.0561, 0.1144, 0.2851], ["O", 0.7686, 0.2179, 0.3435]]}, "run_times": ["r²SCAN and HSE06 on the channel's crystal in our DFT code (8 atoms): 8 s on 16 vCPUs (Intel Xeon).", "melt and quench of the insulator on the channel with PET-MAD, 10 runs (277 atoms): 1,302 to 1,869 s each on 16 vCPUs (AMD EPYC).", "r²SCAN relaxation of the stack in our DFT code, 10 runs (373 atoms): 352 to 1,340 s each on 16 vCPUs (AMD EPYC, Intel Xeon).", "melt, quench and vibrations of the glass with PET-MAD, on its energy's gradient, 6 runs (102 atoms): 2,019 to 2,619 s each on 4 vCPUs (Intel Xeon).", "r²SCAN relaxation of the glass in our DFT code, 6 runs (102 atoms): 209 to 854 s each on 16 vCPUs (AMD EPYC, Intel Xeon).", "levels of the glass in our DFT code, once with HSE06 and twice with dielectric-dependent PBE0, 6 runs (102 atoms): 302 to 811 s each on 16 vCPUs (AMD EPYC, Intel Xeon)."]}